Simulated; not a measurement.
{"formula": "ZrSnO4", "space_group": "I-4m2", "property": "phonon spectrum", "method": {"name": "harmonic phonons by finite displacements in r²SCAN", "program": "The DFT code for the forces and phonopy 4.13 for the interpolation, with our own scripts for the force constants and sums", "known_error": "In our tests of r²SCAN on insulators without moments, the highest optical frequency at Γ, without any longitudinal shift, was typically 1.3% from the measured one (91 crystals) and the entropy at 298 K 1.2% (62), with nine in ten within about 6 and 4%, but one soft polar mode was 30% too low."}, "notes": ["The force constants are from frozen waves at 10 distinct wavevectors, on a superlattice that is at least 11 Å across.", "The LO–TO splitting is from Born charges and ε∞ found by perturbation theory with r²SCAN.", "The optical frequencies at Γ are without the shift of the longitudinal modes.", "The sums over the modes are given whether or not the crystal survives to each temperature, and leave out anharmonicity and thermal expansion.", "An instability between the calculated wavevectors could be missed, as could a weak one to a uniform strain.", "The Debye temperature is that of a Debye spectrum with the same mean frequency, and can lie far from the usual one, which rests on the sound waves.", "The dispersion's lines are in the reciprocal axes of the conventional cell, and run from Γ up to the wave that doubles the primitive cell. A point with * is interpolated, which is least sure for the lowest branches, and can make a real mode imaginary. At ζ = 0 the longitudinal modes have their shift for that direction.", "Wavevectors q are in the reciprocal axes of the conventional cell.", "The values leave out spin–orbit coupling.", "The remaining notes are on the crystal's structure and ground state.", "The gap in r²SCAN is typically 20 to 30% too narrow, by our tests."], "caution": "The crystal's structure or ground state is in some doubt; see the notes after the results.", "values": {"has_imaginary_modes": false, "highest_frequency_cm-1": 782, "optical_frequencies_at_gamma_cm-1": [146, 146, 193, 193, 271, 271, 301, 398, 494, 522, 522, 528, 535, 708, 708], "highest_longitudinal_frequency_at_gamma_cm-1": 770, "frequencies_at_zone_boundary_cm-1": {"q = (0, 0, 1)": [43, 43, 148, 148, 188, 188, 188, 202, 273, 273, 464, 521, 521, 525, 600, 616, 708, 708], "q = (1/2, 0, 1/2)": [82, 120, 162, 188, 213, 234, 242, 244, 316, 336, 402, 445, 457, 514, 520, 707, 722, 754], "q = (1/2, 1/2, 0)": [114, 123, 171, 186, 250, 287, 304, 325, 326, 338, 399, 403, 418, 446, 597, 638, 752, 782]}, "dispersion_cm-1": {"(ζ, 0, 0)": {"ζ = 0": [0, 0, 0, 146, 146, 193, 193, 271, 301, 312, 398, 494, 522, 528, 535, 703, 708, 770], "ζ = 1/4*": [50, 70, 141, 162, 178, 206, 241, 267, 280, 337, 406, 464, 487, 518, 521, 709, 719, 768], "ζ = 1/2": [82, 125, 162, 180, 198, 242, 244, 266, 294, 343, 405, 441, 459, 514, 520, 707, 722, 754], "ζ = 3/4*": [74, 116, 158, 161, 184, 206, 239, 252, 267, 297, 437, 464, 489, 525, 535, 697, 706, 744], "ζ = 1": [43, 43, 148, 148, 188, 188, 188, 202, 273, 273, 464, 521, 521, 525, 600, 616, 708, 708]}, "(ζ, ζ, 0)": {"ζ = 0": [0, 0, 0, 146, 146, 193, 193, 271, 301, 312, 398, 494, 522, 528, 535, 703, 708, 770], "ζ = 1/8*": [42, 65, 98, 161, 172, 197, 218, 260, 308, 318, 394, 490, 500, 502, 543, 701, 722, 769], "ζ = 1/4": [92, 116, 150, 178, 225, 231, 243, 266, 319, 332, 394, 438, 466, 480, 563, 681, 746, 770], "ζ = 3/8*": [123, 134, 143, 201, 231, 272, 286, 307, 327, 341, 400, 407, 424, 462, 583, 655, 752, 778], "ζ = 1/2": [114, 123, 171, 186, 250, 287, 304, 325, 326, 338, 399, 403, 418, 446, 597, 638, 752, 782]}, "(0, 0, ζ)": {"ζ = 0": [0, 0, 0, 146, 146, 193, 193, 271, 271, 301, 494, 521, 522, 522, 535, 654, 708, 708], "ζ = 1/4*": [17, 17, 51, 146, 146, 192, 192, 271, 271, 293, 488, 521, 522, 522, 545, 651, 708, 708], "ζ = 1/2": [31, 31, 101, 147, 147, 191, 191, 270, 272, 272, 477, 522, 522, 522, 564, 642, 708, 708], "ζ = 3/4*": [40, 40, 148, 148, 149, 189, 189, 237, 273, 273, 467, 521, 521, 524, 585, 628, 708, 708], "ζ = 1": [43, 43, 148, 148, 188, 188, 188, 202, 273, 273, 464, 521, 521, 525, 600, 616, 708, 708]}}, "density_of_states": {"bin_width_cm-1": 40, "percent_of_modes": [0, 2, 5, 8, 10, 8, 9, 9, 4, 1, 8, 7, 5, 4, 2, 0, 3, 3, 7, 3]}, "mean_frequency_cm-1": 370, "mean_frequency_by_element_cm-1": {"Zr": 243, "Sn": 214, "O": 441}, "debye_temperature_of_the_mean_frequency_K": 710, "widest_gap_cm-1": 42, "branch_groups": [{"branches": 10, "range_cm-1": [0, 350], "kinetic_energy_percent": {"O": 45, "Sn": 28, "Zr": 27}}, {"branches": 5, "range_cm-1": [392, 602], "kinetic_energy_percent": {"O": 93}}, {"branches": 3, "range_cm-1": [614, 782], "kinetic_energy_percent": {"O": 96}}], "zero_point_energy_meV_per_atom": 68.8, "vibrational_free_energy_meV_per_atom": {"50 K": 69, "100 K": 67, "200 K": 59, "298 K": 44, "600 K": -39, "1000 K": -205}, "vibrational_entropy_J_per_K_mol_atoms": {"50 K": 1.0, "100 K": 4.2, "200 K": 11.8, "298 K": 18.5, "600 K": 33.4, "1000 K": 45.5}, "isochoric_heat_capacity_J_per_K_mol_atoms": {"50 K": 2.4, "100 K": 7.4, "200 K": 14.8, "298 K": 18.8, "600 K": 23.0, "1000 K": 24.2}, "isochoric_specific_heat_at_298_K_J_per_g_K": 0.412, "mean_on_site_force_constant_N_per_m": {"Zr": 399, "Sn": 418, "O": 222}, "rms_displacement_along_one_axis_at_298_K_Å": {"Zr": 0.063, "Sn": 0.061, "O": 0.087}, "rms_displacement_along_one_axis_at_0_K_Å": {"Zr": 0.032, "Sn": 0.03, "O": 0.057}, "rms_displacement_by_axis_at_298_K_Å": {"Zr": {"c": 0.061, "perpendicular to c": 0.063}, "Sn": {"c": 0.061, "perpendicular to c": 0.062}, "O": {"c": 0.074, "perpendicular to c": 0.093}}}, "structure": {"cell": {"a": 3.969, "c": 10.718}, "sites": [["Zr", "2a", 0, 0, 0], ["Sn", "2c", 0, 0.5, 0.25], ["O", "4e", 0, 0, 0.2027], ["O", "4f", 0, 0.5, 0.0541]], "relaxed_in": "r²SCAN", "starting_structure": "a calculated one from the Alexandria database"}, "ground_state": {"method": "r²SCAN", "program": "dft", "energy_above_hull_meV_per_atom": 86, "magnetic_order": "none"}, "notes_on_the_results": {"notes": ["The zone's boundary is listed only where a wave doubles the cell. The softest mode there has 45% of its kinetic energy on Sn, 33% on Zr and 22% on O, and moves the atoms mostly perpendicular to c.", "The remaining notes are on the crystal's structure and ground state.", "Another structure of this formula, one from Alexandria in space group Cmmm, lies 44 meV per atom below the crystal."]}, "run_times": {"this_property": ["r²SCAN single point, 60 runs: from 9 s (6 atoms, 128 k-points) to 38 s (24 atoms, 32 k-points) on 4 vCPUs (AMD EPYC), summing to 24 min.", "r²SCAN DFPT permittivity and Born charges with their ground state (6 atoms, 128 k-points, further k-points of its own for the field's response): 12 s on 4 vCPUs (AMD EPYC).", "phonopy, phonon spectrum and thermal properties from given force constants (6 atoms): 2 s on 4 vCPUs (AMD EPYC).", "phonopy, phonon density of states from given force constants (6 atoms): 2 s on 4 vCPUs (AMD EPYC).", "phonopy, phonon dispersion from given force constants (6 atoms): 2 s on 4 vCPUs (AMD EPYC).", "Together these used 97 vCPU-minutes."]}}